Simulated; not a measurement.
{"material": "amorphous Hf₀.₈Al₀.₂O₁.₉ on Ge", "family": "amorphous insulators on silicon, germanium and other cubic channels", "design": {"channel": "Ge", "host": "Hf", "guest": "Al", "share": 0.2, "nitrogen": 0}, "what": "one cell of amorphous Hf₀.₈Al₀.₂O₁.₉", "formula": "Al8Hf32O76", "method": "Quenched from the melt with the learned potential PET-MAD, which also gave the vibrations, and relaxed with its cell in r²SCAN (our DFT code). The gap with vibrations is from one snapshot, so its difference from the gap at rest is noisy. A gap is at Γ. It passes over one filled level for every 20 anions, and up to as many empty ones that are spread over fewer than ten atoms. The optical permittivity is from r²SCAN in VASP.", "check_against_measurements": {"summary": "This method failed its check, against internal photoemission from one group on 12 channels and photoemission from seven groups on silicon. Between channels, a change in the insulator's conduction edge over the channel's valence edge was 0.68 eV off (root mean square), where 0.5 was allowed and predicting no change gives 0.70. A change of insulator was 0.69 eV off for electrons, against 0.64, and 0.87 for holes, against 0.92. Without silica, both were about twice as far off as predicting no change. Against internal photoemission, the conduction edges of insulators other than silica lay 0.5 eV too low on silicon, on average, and 0.5 eV too high on germanium. Barriers for holes were 0.7 eV too high on average, and Al₂O₃'s and HfO₂'s on silicon 0.9 to 2.3 eV too high. Nine of the alloy channels weren't compared, SiGe among them. The channel's gap, which the barrier for electrons subtracts, is unchecked, as are the density, the permittivity and the bonds.", "properties": {}}, "caveats": ["By our own rule, a cell is partly crystallised if its cations' strongest Bragg peak is over half a perfect crystal's. Glassy ones have 0.15 to 0.4 of it, and some lie between.", "The hybrid's gaps of these glasses can miss those of real films by about 2 eV either way. Silica's is 9.9 eV against a measured 8.9 (Afanas'ev and Stesmans, 2000)."], "quench_ps": 13.8, "partly_crystallised": false, "density_g_cm3": 7.94, "optical_permittivity_zz": 3.74, "gap_ev": {"r2scan": 4.674, "hse06": 5.77, "dielectric_dependent_pbe0": 6.694, "dielectric_dependent_pbe0_with_vibrations": 6.729}, "cations": {"Al": {"anions_around": 4.5, "median_bond_angstrom": 1.79}, "Hf": {"anions_around": 6.344, "median_bond_angstrom": 2.113}}, "largest_force_left_ev_angstrom": 0.043, "structure_from_learned_potential": {"lattice_angstrom": [[11.472, 0.0, 0.0], [0.0, 11.472, 0.0], [0.0, 0.0, 11.472]], "sites_fractional": [["O", 0.1524, 0.9113, 0.6836], ["Hf", 0.1112, 0.095, 0.6724], ["O", 0.2647, 0.0584, 0.57], ["Hf", 0.9677, 0.1857, 0.0959], ["Hf", 0.9309, 0.8458, 0.0821], ["O", 0.7151, 0.4523, 0.353], ["O", 0.8218, 0.673, 0.4331], ["Hf", 0.8098, 0.3917, 0.9242], ["Al", 0.4338, 0.386, 0.552], ["O", 0.7011, 0.074, 0.8664], ["O", 0.3121, 0.2937, 0.9945], ["O", 0.2803, 0.4137, 0.7979], ["O", 0.4842, 0.4466, 0.9424], ["O", 0.3033, 0.6379, 0.8934], ["Hf", 0.3499, 0.2351, 0.8132], ["O", 0.507, 0.8916, 0.0012], ["O", 0.9656, 0.693, 0.0056], ["Hf", 0.6789, 0.0753, 0.2516], ["O", 0.1386, 0.5411, 0.0162], ["O", 0.0862, 0.6981, 0.7918], ["O", 0.0635, 0.6642, 0.4664], ["Hf", 0.7107, 0.4474, 0.6379], ["O", 0.9464, 0.2235, 0.2617], ["Hf", 0.2509, 0.5331, 0.6683], ["O", 0.3454, 0.0602, 0.0923], ["O", 0.7999, 0.3227, 0.7361], ["Hf", 0.9885, 0.3399, 0.6089], ["Al", 0.713, 0.149, 0.0039], ["O", 0.8578, 0.4561, 0.5406], ["Hf", 0.5616, 0.3691, 0.3322], ["O", 0.8062, 0.1031, 0.1242], ["Al", 0.5441, 0.3761, 0.0689], ["Hf", 0.4162, 0.1219, 0.4896], ["O", 0.013, 0.991, 0.0293], ["O", 0.4706, 0.2932, 0.1811], ["Hf", 0.9731, 0.5276, 0.093], ["O", 0.8758, 0.2245, 0.5146], ["O", 0.5942, 0.3716, 0.5437], ["O", 0.0724, 0.4913, 0.6704], ["O", 0.456, 0.7665, 0.5349], ["Hf", 0.9479, 0.559, 0.3997], ["O", 0.5057, 0.6674, 0.7811], ["Hf", 0.4184, 0.7793, 0.8941], ["O", 0.0279, 0.6189, 0.2451], ["Hf", 0.8653, 0.0379, 0.5248], ["O", 0.4641, 0.5039, 0.3884], ["Hf", 0.7898, 0.8157, 0.3382], ["Hf", 0.2986, 0.4718, 0.9722], ["O", 0.8878, 0.4652, 0.2493], ["O", 0.2215, 0.3623, 0.2432], ["O", 0.1752, 0.9395, 0.253], ["O", 0.1415, 0.1493, 0.1154], ["Hf", 0.7644, 0.7561, 0.6036], ["Hf", 0.196, 0.3283, 0.4102], ["O", 0.5342, 0.0545, 0.364], ["O", 0.6855, 0.492, 0.8182], ["O", 0.7653, 0.852, 0.0407], ["O", 0.9654, 0.3557, 0.0513], ["O", 0.1313, 0.2465, 0.5614], ["Hf", 0.0635, 0.7777, 0.6101], ["O", 0.1538, 0.8508, 0.4657], ["O", 0.6687, 0.838, 0.4709], ["O", 0.0036, 0.2291, 0.7417], ["O", 0.426, 0.2876, 0.4258], ["O", 0.9426, 0.8411, 0.2563], ["O", 0.3609, 0.5333, 0.1183], ["O", 0.2626, 0.1631, 0.3496], ["O", 0.1219, 0.7986, 0.1113], ["O", 0.0311, 0.3951, 0.4256], ["Hf", 0.5156, 0.8711, 0.3895], ["Hf", 0.1206, 0.7613, 0.3042], ["Hf", 0.4055, 0.604, 0.2631], ["O", 0.5901, 0.4771, 0.1781], ["O", 0.468, 0.1093, 0.8686], ["O", 0.4923, 0.7553, 0.252], ["O", 0.2653, 0.6789, 0.3128], ["O", 0.7318, 0.6846, 0.2168], ["O", 0.6547, 0.6151, 0.6051], ["Al", 0.5659, 0.564, 0.8808], ["Hf", 0.3223, 0.8767, 0.607], ["Hf", 0.1475, 0.7096, 0.9557], ["Hf", 0.1802, 0.0159, 0.4075], ["O", 0.649, 0.8966, 0.2492], ["O", 0.906, 0.6762, 0.672], ["O", 0.6932, 0.236, 0.3209], ["O", 0.6651, 0.3015, 0.0072], ["O", 0.9334, 0.4972, 0.8708], ["O", 0.6785, 0.8491, 0.7205], ["O", 0.4205, 0.8843, 0.7567], ["O", 0.2718, 0.4356, 0.5231], ["O", 0.4972, 0.0174, 0.5981], ["O", 0.8557, 0.2089, 0.9382], ["O", 0.801, 0.0068, 0.3657], ["Hf", 0.2982, 0.2312, 0.1615], ["Al", 0.5059, 0.6524, 0.6273], ["Al", 0.7373, 0.5253, 0.2096], ["Hf", 0.8474, 0.316, 0.3628], ["O", 0.9017, 0.8601, 0.5368], ["O", 0.5926, 0.0921, 0.0912], ["O", 0.7272, 0.0778, 0.6419], ["O", 0.4299, 0.5196, 0.6351], ["O", 0.9427, 0.0274, 0.6986], ["O", 0.2196, 0.1348, 0.8018], ["O", 0.7922, 0.5126, 0.0582], ["Hf", 0.5944, 0.9964, 0.7405], ["Al", 0.4735, 0.0428, 0.0101], ["O", 0.3574, 0.9416, 0.4291], ["O", 0.2614, 0.856, 0.9544], ["Al", 0.9865, 0.5845, 0.7641], ["Hf", 0.1868, 0.9712, 0.0807], ["Hf", 0.6236, 0.7842, 0.1055], ["Hf", 0.8379, 0.1495, 0.769], ["O", 0.5524, 0.6723, 0.9917], ["O", 0.0367, 0.0557, 0.4903], ["O", 0.2468, 0.7071, 0.6311], ["O", 0.4057, 0.2544, 0.6455]]}, "structure_after_r2scan": {"lattice_angstrom": [[11.641, 0.267, 0.016], [0.267, 11.565, 0.084], [0.016, 0.084, 11.104]], "sites_fractional": [["O", 0.1453, 0.9046, 0.6894], ["Hf", 0.1128, 0.0877, 0.6792], ["O", 0.2642, 0.0497, 0.5754], ["Hf", 0.9684, 0.1855, 0.0981], ["Hf", 0.933, 0.8539, 0.0725], ["O", 0.7067, 0.4513, 0.3588], ["O", 0.8285, 0.6738, 0.4353], ["Hf", 0.8101, 0.3929, 0.9266], ["Al", 0.428, 0.387, 0.5563], ["O", 0.7061, 0.0846, 0.865], ["O", 0.3205, 0.2912, 0.9954], ["O", 0.2773, 0.4083, 0.8], ["O", 0.4842, 0.4488, 0.9415], ["O", 0.3065, 0.6333, 0.8896], ["Hf", 0.3415, 0.2287, 0.8159], ["O", 0.5108, 0.8929, 0.9907], ["O", 0.9693, 0.6997, 0.996], ["Hf", 0.6759, 0.0787, 0.2551], ["O", 0.139, 0.54, 0.0151], ["O", 0.0957, 0.6802, 0.7831], ["O", 0.0653, 0.6685, 0.4646], ["Hf", 0.7089, 0.4478, 0.6313], ["O", 0.9428, 0.2239, 0.2669], ["Hf", 0.2447, 0.5366, 0.6749], ["O", 0.3474, 0.0551, 0.0897], ["O", 0.8094, 0.3313, 0.7359], ["Hf", 0.9932, 0.3372, 0.6119], ["Al", 0.7158, 0.1536, 0.0063], ["O", 0.8578, 0.451, 0.5329], ["Hf", 0.5584, 0.3673, 0.3369], ["O", 0.8068, 0.1035, 0.1288], ["Al", 0.5445, 0.3782, 0.0715], ["Hf", 0.4111, 0.1219, 0.4931], ["O", 0.0143, 0.9998, 0.0248], ["O", 0.4724, 0.2944, 0.1835], ["Hf", 0.9692, 0.5292, 0.0865], ["O", 0.879, 0.2238, 0.5225], ["O", 0.5881, 0.3684, 0.5509], ["O", 0.0689, 0.4848, 0.6716], ["O", 0.4556, 0.7621, 0.5258], ["Hf", 0.9567, 0.5589, 0.3994], ["O", 0.5071, 0.6687, 0.7772], ["Hf", 0.4171, 0.7799, 0.891], ["O", 0.0309, 0.6172, 0.2402], ["Hf", 0.8709, 0.0372, 0.5232], ["O", 0.4602, 0.505, 0.3957], ["Hf", 0.7885, 0.8145, 0.3346], ["Hf", 0.3011, 0.4703, 0.976], ["O", 0.8834, 0.4714, 0.2552], ["O", 0.2202, 0.3577, 0.2388], ["O", 0.1721, 0.9405, 0.2479], ["O", 0.1444, 0.1516, 0.1136], ["Hf", 0.7614, 0.7536, 0.6076], ["Hf", 0.2022, 0.3283, 0.4137], ["O", 0.5272, 0.06, 0.3582], ["O", 0.6844, 0.4921, 0.8167], ["O", 0.7681, 0.8512, 0.0403], ["O", 0.9622, 0.3557, 0.055], ["O", 0.1364, 0.2409, 0.5639], ["Hf", 0.0588, 0.779, 0.6102], ["O", 0.1538, 0.8525, 0.4643], ["O", 0.6682, 0.8361, 0.4708], ["O", 0.0068, 0.2239, 0.7482], ["O", 0.4193, 0.29, 0.4259], ["O", 0.9396, 0.8397, 0.2513], ["O", 0.3602, 0.5337, 0.1244], ["O", 0.2672, 0.1608, 0.3516], ["O", 0.1174, 0.8028, 0.1058], ["O", 0.0387, 0.3957, 0.4272], ["Hf", 0.5166, 0.8765, 0.3866], ["Hf", 0.1189, 0.7617, 0.3004], ["Hf", 0.4134, 0.6111, 0.2633], ["O", 0.5863, 0.4798, 0.1812], ["O", 0.4712, 0.1064, 0.8609], ["O", 0.4935, 0.762, 0.2471], ["O", 0.2678, 0.6856, 0.3037], ["O", 0.7265, 0.6843, 0.2205], ["O", 0.6535, 0.6152, 0.5999], ["Al", 0.5641, 0.5641, 0.8818], ["Hf", 0.3136, 0.8642, 0.599], ["Hf", 0.1505, 0.7063, 0.954], ["Hf", 0.1822, 0.0165, 0.4041], ["O", 0.6466, 0.9012, 0.2452], ["O", 0.9047, 0.676, 0.6781], ["O", 0.6941, 0.2362, 0.3294], ["O", 0.67, 0.3065, 0.0132], ["O", 0.9334, 0.5008, 0.8823], ["O", 0.6811, 0.8528, 0.7276], ["O", 0.4057, 0.8793, 0.7486], ["O", 0.2685, 0.4377, 0.528], ["O", 0.5096, 0.0189, 0.5918], ["O", 0.8567, 0.211, 0.9401], ["O", 0.7976, 0.0018, 0.3665], ["Hf", 0.3017, 0.2243, 0.1645], ["Al", 0.5021, 0.6456, 0.6207], ["Al", 0.7319, 0.5276, 0.2142], ["Hf", 0.8423, 0.3204, 0.3692], ["O", 0.8991, 0.8595, 0.5422], ["O", 0.5933, 0.0954, 0.087], ["O", 0.7315, 0.0826, 0.638], ["O", 0.4244, 0.5191, 0.6419], ["O", 0.9441, 0.0279, 0.7028], ["O", 0.2187, 0.1257, 0.8141], ["O", 0.7876, 0.5167, 0.0593], ["Hf", 0.6048, 0.0061, 0.7379], ["Al", 0.4774, 0.0422, 0.008], ["O", 0.3562, 0.942, 0.4236], ["O", 0.2615, 0.85, 0.9538], ["Al", 0.9866, 0.5803, 0.7678], ["Hf", 0.1871, 0.9744, 0.0724], ["Hf", 0.6253, 0.787, 0.1007], ["Hf", 0.8402, 0.1553, 0.7657], ["O", 0.5521, 0.671, 0.9958], ["O", 0.0389, 0.055, 0.4899], ["O", 0.2476, 0.7044, 0.6229], ["O", 0.3999, 0.2504, 0.6453]]}, "run_times": ["r²SCAN and HSE06 on the channel's crystal in our DFT code (8 atoms): 44 s on 16 vCPUs (Intel Xeon).", "melt, quench and vibrations of the glass with PET-MAD, 6 runs (116 atoms): 1,861 to 2,797 s each on 4 vCPUs (AMD EPYC).", "r²SCAN relaxation of the glass in our DFT code, 6 runs (116 atoms): 190 to 754 s each on 16 vCPUs (AMD EPYC, Intel Xeon).", "levels of the glass in our DFT code, once with HSE06 and twice with dielectric-dependent PBE0, 6 runs (116 atoms): 586 to 992 s each on 16 vCPUs (AMD EPYC, Intel Xeon).", "melt and quench of the insulator on the channel with PET-MAD, 10 runs (220 atoms): 719 to 1,246 s each on 16 vCPUs (AMD EPYC, Intel Xeon).", "r²SCAN relaxation of the stack in our DFT code, 10 runs (220 atoms): 280 to 566 s each on 16 vCPUs (AMD EPYC, Intel Xeon)."]}